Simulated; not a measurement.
{"series": "H₂ molecules in amorphous In–Ga–Zn oxide (In:Ga:Zn = 5:1:3)", "what_changes": "the site", "about": "These values are gathered from the members' own records, and the series may have further members that aren't given here. A pair of members is compared in the methods that have both. The methods disagree on it if two put it in opposite orders, each by more than any stated margin, and it's otherwise too close to tell if one is within that margin. Signs are counted likewise. A percentage is null where the mean size is within the margin. Agreement between methods doesn't show that they're right.", "quantities": [{"quantity": "the formation energy at charge 0, where H₂ stays whole, in eV", "methods_and_checks": ["Plane-wave PAW DFT, in periodic amorphous cells of about 72 metal atoms that a learned potential quenched and r²SCAN relaxed. r²SCAN found the structures, and the hybrids are single points there. DD-PBE0 has 1/ε∞ of exact exchange, and HISS is a double range-separated hybrid. \"HSE06, relaxed\" is no single point, but has each structure converged again in HSE06. At each charge DFT relaxed starting structures about the site, and for a full shell that stayed there a learned potential proposed more. The lowest form at the site was taken, which needn't be the lowest in the cell. Where hops were searched, it then settled, step by step, into any lower minimum that it reaches with its electrons kept, either over less than 0.2 eV or, if that minimum is no hop away, by a way no higher than its lowest hop. Values are for the settled form unless they say otherwise. Only intact H₂ was searched, and a split pair may lie lower. Its turning is treated as a harmonic vibration, which is crude in a wide void. A formation energy has the Fermi level at the conduction edge, counts O from ½O₂ and H from ½H₂ at rest, and has Kumagai and Oba's correction for a charge's images. A level (q/q′) is the Fermi level at which those charges tie. Levels are counted from the same method's conduction edge in the perfect cell, with its atoms at rest, so a negative one is in the gap and a positive one in the band. A site that has no such form, as one that traps nothing, has no value. From each method's conduction edge, 29 levels lay on average 0.57 eV higher in r²SCAN than in the RPA with G₀W₀'s edge, and 0.40 higher in HSE06 (19 and 14% of G₀W₀'s gap). DD-PBE0's and HISS's differed from the RPA's by 2 and 5% of it (root mean squares), though their gaps are 17% wider. In a larger sample r²SCAN's offset from the RPA was about 60% greater in Ga₂O₃ than in In-rich films, and HSE06's 35% (from seven and eight levels), so both probably understate a fall in levels with Ga. Shallow forms may ionise in a larger cell, and are commonest in films with little Ga. We found no measured energy of H₂ in such a film, so that is unchecked. In crystalline ZnO, r²SCAN's harmonic H–H stretch was 1.4% under the one that measured lines imply."], "members": [{"member": "cell 1, site 89", "r²SCAN": 0.26, "HSE06": 0.42, "DD-PBE0": 0.4, "HISS": 0.37, "HSE06, relaxed": 0.43}, {"member": "cell 2, site 94", "r²SCAN": 0.31, "HSE06": 0.42, "DD-PBE0": 0.4, "HISS": 0.34, "HSE06, relaxed": 0.42}, {"member": "cell 3, site 89", "r²SCAN": 0.38, "HSE06": 0.47, "DD-PBE0": 0.46, "HISS": 0.4, "HSE06, relaxed": 0.48}, {"member": "cell 4, site 127", "r²SCAN": 0.09, "HSE06": 0.19, "DD-PBE0": 0.18, "HISS": 0.11, "HSE06, relaxed": 0.19}, {"member": "cell 5, site 77", "r²SCAN": 0.03, "HSE06": 0.13, "DD-PBE0": 0.12, "HISS": 0.06, "HSE06, relaxed": 0.13}], "agreement": {"margin": 0.05, "all methods": {"on_each_member's_sign": {"agree": 4, "disagree": 0, "too_close_to_tell": 1}, "on_each_pair's_order": {"agree": 6, "disagree": 0, "too_close_to_tell": 4}}, "HSE06 against r²SCAN": {"on_each_member's_sign": {"agree": 4, "disagree": 0, "too_close_to_tell": 1}, "on_each_pair's_order": {"agree": 7, "disagree": 0, "too_close_to_tell": 3}, "mean_difference": 0.112, "mean_absolute_difference_as_percent_of_the_mean_size": 52.3, "mean_absolute_difference_in_changes_between_members_as_percent_of_their_mean_size": 16.3}, "DD-PBE0 against r²SCAN": {"on_each_member's_sign": {"agree": 4, "disagree": 0, "too_close_to_tell": 1}, "on_each_pair's_order": {"agree": 9, "disagree": 0, "too_close_to_tell": 1}, "mean_difference": 0.098, "mean_absolute_difference_as_percent_of_the_mean_size": 45.8, "mean_absolute_difference_in_changes_between_members_as_percent_of_their_mean_size": 13.0}, "HISS against r²SCAN": {"on_each_member's_sign": {"agree": 4, "disagree": 0, "too_close_to_tell": 1}, "on_each_pair's_order": {"agree": 7, "disagree": 0, "too_close_to_tell": 3}, "mean_difference": 0.042, "mean_absolute_difference_as_percent_of_the_mean_size": 19.6, "mean_absolute_difference_in_changes_between_members_as_percent_of_their_mean_size": 20.7}, "HSE06, relaxed against r²SCAN": {"on_each_member's_sign": {"agree": 4, "disagree": 0, "too_close_to_tell": 1}, "on_each_pair's_order": {"agree": 8, "disagree": 0, "too_close_to_tell": 2}, "mean_difference": 0.116, "mean_absolute_difference_as_percent_of_the_mean_size": 54.2, "mean_absolute_difference_in_changes_between_members_as_percent_of_their_mean_size": 16.3}}}, {"quantity": "the barrier of the lowest hop found at charge 0 (from H₂ to one H on metal and a hydroxyl), in eV", "methods_and_checks": ["Plane-wave PAW DFT, in periodic amorphous cells of about 72 metal atoms that a learned potential quenched and r²SCAN relaxed. r²SCAN found the structures, and the hybrids are single points there. DD-PBE0 has 1/ε∞ of exact exchange, and HISS is a double range-separated hybrid. \"HSE06, relaxed\" is no single point, but has each structure converged again in HSE06. At each charge DFT relaxed starting structures about the site, and for a full shell that stayed there a learned potential proposed more. The lowest form at the site was taken, which needn't be the lowest in the cell. Where hops were searched, it then settled, step by step, into any lower minimum that it reaches with its electrons kept, either over less than 0.2 eV or, if that minimum is no hop away, by a way no higher than its lowest hop. Values are for the settled form unless they say otherwise. Only intact H₂ was searched, and a split pair may lie lower. Its turning is treated as a harmonic vibration, which is crude in a wide void. A hop moves an O or H by over 1.5 Å to another site, or changes what an H is bonded to. It keeps any trapped electrons at every minimum and saddle on its way, and in r²SCAN has a barrier back of at least 0.15 eV. Its barrier is r²SCAN's highest saddle over the start, with no zero-point energy or correction for images. Where it has several, those within 0.1 eV of that one were tested too, and some lower ones, as where its prefactor is large. Its rate adds the waiting time over any of them that lengthens the wait by a quarter or more in some method. An untested one may still be the slowest. A rate is along that one way, and counts no time in any minimum but the start. A hop's end may fall further. A single hop may be undone, so these aren't the activation energies of diffusion. A hop is a site's lowest of its sort in r²SCAN, even where the defect would sooner ionise. A site has no value where none of that sort was converged, and may have none where its search suggests a lower one, so those that have one needn't be typical. Nor has it one in a method in which the hop is shallow, with a filled level at its start or a counted saddle over the conduction edge or within 0.3 eV of it. Against the RPA at the same structures, 36 barriers of defects with H were on average 12% lower in r²SCAN, and 7 to 8% in HSE06 and DD-PBE0, while HISS's scattered by 12%. For 24 of bare vacancies, the root mean square difference was 5% in HSE06 and DD-PBE0, 10% in r²SCAN and 14% in HISS. Converged again in cells eight times as large, in r²SCAN at the lower cutoff, 61 barriers moved by 0.10 eV (root mean square; 12% of their mean), and most where the defect rearranges the film widely. Nine more had saddles whose filled level lay over r²SCAN's conduction edge or within 0.3 eV of it, and at least four of those ionised. Even with their electrons kept at the defect, the nine fell by 25% on average (17% in HSE06 at those structures), and two by over 75%. We found no measured barrier or rate that is known to be this defect's, so these values are unchecked. Models of films' anneals and transistors' drift that were built on like calculations have missed their tests against measurements."], "members": [{"member": "cell 1, site 89", "r²SCAN": 0.28, "HSE06": 0.22, "DD-PBE0": 0.23, "HISS": 0.31, "HSE06, relaxed": 0.22}, {"member": "cell 2, site 94", "r²SCAN": 0.41, "HSE06": 0.47, "DD-PBE0": 0.48, "HISS": 0.64, "HSE06, relaxed": 0.47}, {"member": "cell 3, site 89", "r²SCAN": 0.42, "HSE06": 0.44, "DD-PBE0": 0.45, "HISS": 0.55, "HSE06, relaxed": 0.44}, {"member": "cell 4, site 127", "r²SCAN": 0.32, "HSE06": 0.35, "DD-PBE0": 0.36, "HISS": 0.47, "HSE06, relaxed": 0.35}, {"member": "cell 5, site 77", "r²SCAN": 0.68, "HSE06": 0.68, "DD-PBE0": 0.69, "HISS": 0.77, "HSE06, relaxed": 0.67}], "agreement": {"margin": 0.05, "all methods": {"on_each_member's_sign": {"agree": 5, "disagree": 0}, "on_each_pair's_order": {"agree": 8, "disagree": 0, "too_close_to_tell": 2}}, "HSE06 against r²SCAN": {"on_each_member's_sign": {"agree": 5, "disagree": 0}, "on_each_pair's_order": {"agree": 8, "disagree": 0, "too_close_to_tell": 2}, "mean_difference": 0.01, "mean_absolute_difference_as_percent_of_the_mean_size": 8.1, "mean_absolute_difference_in_changes_between_members_as_percent_of_their_mean_size": 30.0}, "DD-PBE0 against r²SCAN": {"on_each_member's_sign": {"agree": 5, "disagree": 0}, "on_each_pair's_order": {"agree": 8, "disagree": 0, "too_close_to_tell": 2}, "mean_difference": 0.02, "mean_absolute_difference_as_percent_of_the_mean_size": 9.5, "mean_absolute_difference_in_changes_between_members_as_percent_of_their_mean_size": 30.0}, "HISS against r²SCAN": {"on_each_member's_sign": {"agree": 5, "disagree": 0}, "on_each_pair's_order": {"agree": 8, "disagree": 0, "too_close_to_tell": 2}, "mean_difference": 0.126, "mean_absolute_difference_as_percent_of_the_mean_size": 29.9, "mean_absolute_difference_in_changes_between_members_as_percent_of_their_mean_size": 51.1}, "HSE06, relaxed against r²SCAN": {"on_each_member's_sign": {"agree": 5, "disagree": 0}, "on_each_pair's_order": {"agree": 8, "disagree": 0, "too_close_to_tell": 2}, "mean_difference": 0.008, "mean_absolute_difference_as_percent_of_the_mean_size": 8.5, "mean_absolute_difference_in_changes_between_members_as_percent_of_their_mean_size": 31.1}}}, {"quantity": "the barrier of the lowest hop found at charge 0 (H₂ moves to another place), in eV", "methods_and_checks": ["Plane-wave PAW DFT, in periodic amorphous cells of about 72 metal atoms that a learned potential quenched and r²SCAN relaxed. r²SCAN found the structures, and the hybrids are single points there. DD-PBE0 has 1/ε∞ of exact exchange, and HISS is a double range-separated hybrid. \"HSE06, relaxed\" is no single point, but has each structure converged again in HSE06. At each charge DFT relaxed starting structures about the site, and for a full shell that stayed there a learned potential proposed more. The lowest form at the site was taken, which needn't be the lowest in the cell. Where hops were searched, it then settled, step by step, into any lower minimum that it reaches with its electrons kept, either over less than 0.2 eV or, if that minimum is no hop away, by a way no higher than its lowest hop. Values are for the settled form unless they say otherwise. Only intact H₂ was searched, and a split pair may lie lower. Its turning is treated as a harmonic vibration, which is crude in a wide void. A hop moves an O or H by over 1.5 Å to another site, or changes what an H is bonded to. It keeps any trapped electrons at every minimum and saddle on its way, and in r²SCAN has a barrier back of at least 0.15 eV. Its barrier is r²SCAN's highest saddle over the start, with no zero-point energy or correction for images. Where it has several, those within 0.1 eV of that one were tested too, and some lower ones, as where its prefactor is large. Its rate adds the waiting time over any of them that lengthens the wait by a quarter or more in some method. An untested one may still be the slowest. A rate is along that one way, and counts no time in any minimum but the start. A hop's end may fall further. A single hop may be undone, so these aren't the activation energies of diffusion. A hop is a site's lowest of its sort in r²SCAN, even where the defect would sooner ionise. A site has no value where none of that sort was converged, and may have none where its search suggests a lower one, so those that have one needn't be typical. Nor has it one in a method in which the hop is shallow, with a filled level at its start or a counted saddle over the conduction edge or within 0.3 eV of it. Against the RPA at the same structures, 36 barriers of defects with H were on average 12% lower in r²SCAN, and 7 to 8% in HSE06 and DD-PBE0, while HISS's scattered by 12%. For 24 of bare vacancies, the root mean square difference was 5% in HSE06 and DD-PBE0, 10% in r²SCAN and 14% in HISS. Converged again in cells eight times as large, in r²SCAN at the lower cutoff, 61 barriers moved by 0.10 eV (root mean square; 12% of their mean), and most where the defect rearranges the film widely. Nine more had saddles whose filled level lay over r²SCAN's conduction edge or within 0.3 eV of it, and at least four of those ionised. Even with their electrons kept at the defect, the nine fell by 25% on average (17% in HSE06 at those structures), and two by over 75%. We found no measured barrier or rate that is known to be this defect's, so these values are unchecked. Models of films' anneals and transistors' drift that were built on like calculations have missed their tests against measurements."], "members": [{"member": "cell 2, site 94", "r²SCAN": 0.48, "HSE06": 0.52, "DD-PBE0": 0.52, "HISS": 0.6, "HSE06, relaxed": 0.51}, {"member": "cell 3, site 89", "r²SCAN": 0.52, "HSE06": 0.54, "DD-PBE0": 0.54, "HISS": 0.57, "HSE06, relaxed": 0.54}, {"member": "cell 4, site 127", "r²SCAN": 1.85, "HSE06": 1.8, "DD-PBE0": 1.8, "HISS": 1.82, "HSE06, relaxed": 1.8}, {"member": "cell 5, site 77", "r²SCAN": 1.49, "HSE06": 1.4, "DD-PBE0": 1.4, "HISS": 1.36, "HSE06, relaxed": 1.4}], "agreement": {"margin": 0.05, "all methods": {"on_each_member's_sign": {"agree": 4, "disagree": 0}, "on_each_pair's_order": {"agree": 5, "disagree": 0, "too_close_to_tell": 1}}, "HSE06 against r²SCAN": {"on_each_member's_sign": {"agree": 4, "disagree": 0}, "on_each_pair's_order": {"agree": 5, "disagree": 0, "too_close_to_tell": 1}, "mean_difference": -0.02, "mean_absolute_difference_as_percent_of_the_mean_size": 4.6, "mean_absolute_difference_in_changes_between_members_as_percent_of_their_mean_size": 9.1}, "DD-PBE0 against r²SCAN": {"on_each_member's_sign": {"agree": 4, "disagree": 0}, "on_each_pair's_order": {"agree": 5, "disagree": 0, "too_close_to_tell": 1}, "mean_difference": -0.02, "mean_absolute_difference_as_percent_of_the_mean_size": 4.6, "mean_absolute_difference_in_changes_between_members_as_percent_of_their_mean_size": 9.1}, "HISS against r²SCAN": {"on_each_member's_sign": {"agree": 4, "disagree": 0}, "on_each_pair's_order": {"agree": 5, "disagree": 0, "too_close_to_tell": 1}, "mean_difference": 0.0025, "mean_absolute_difference_as_percent_of_the_mean_size": 7.6, "mean_absolute_difference_in_changes_between_members_as_percent_of_their_mean_size": 16.3}, "HSE06, relaxed against r²SCAN": {"on_each_member's_sign": {"agree": 4, "disagree": 0}, "on_each_pair's_order": {"agree": 5, "disagree": 0, "too_close_to_tell": 1}, "mean_difference": -0.0225, "mean_absolute_difference_as_percent_of_the_mean_size": 4.4, "mean_absolute_difference_in_changes_between_members_as_percent_of_their_mean_size": 8.5}}}]}